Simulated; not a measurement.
{"formula": "Sr4Sb6O19", "space_group": "I23", "property": "large polarons", "method": {"name": "r²SCAN, by Fröhlich's model and Feynman's solution of it, from the band masses, the Born charges and the vibrations at Γ", "program": "dft", "known_error": "In our tests on six simple semiconductors and halides, the electrons' coupling lay within 20% of the value that follows from measurements in five (listed by Devreese, arXiv:cond-mat/0004497) and was half of it in CuCl (whose measured phonon we took from memory), and holes, edges of d or f bands and compounds of Pb, Bi or Po weren't tested."}, "notes": ["Spin–orbit coupling is left out. Where an edge is made of the levels of Sb, other than s levels, it can change that carrier's mass severalfold, and the other values change with the mass.", "Masses are in electron masses, at the polar phonons' energy from each band edge, and α is the Fröhlich coupling. The model leaves out short-range forces, which can trap a carrier whatever its α.", "The remaining notes are on the crystal's structure and ground state.", "The gap in r²SCAN is typically 20 to 30% too narrow, by our tests."], "caution": "Some of these results are doubtful; see the notes after them.", "structure": {"cell": {"a": 9.382}, "sites": [["Sr", "8c", 0.147, 0.147, 0.147], ["Sb", "12e", 0.162, 0.5, 0], ["O", "2a", 0, 0, 0], ["O", "12d", 0.3599, 0, 0], ["O", "24f", 0.0108, 0.2885, 0.6657]], "relaxed_in": "r²SCAN", "starting_structure": "a calculated one from the Alexandria database"}, "values": {"electron_frohlich_coupling": 2.05, "electron_polaron_binding_meV": 118, "electron_polaron_mass_m_e": 0.58, "hole_frohlich_coupling": 15.7, "hole_polaron_binding_meV": null, "hole_polaron_mass_m_e": null, "mean_longitudinal_polar_phonon_meV": 56}, "ground_state": {"method": "r²SCAN", "program": "dft", "energy_above_hull_meV_per_atom": 32, "magnetic_order": "none"}, "notes_on_the_results": {"notes": ["ε∞ is 3.41 and ε₀ is 10.6, and 1/ε∞ − 1/ε₀, as a mean over directions, is 0.199. The longitudinal polar modes that screen most lie between 20 and 91 meV. One mean stands for them only roughly.", "Electrons, at Γ: the conductivity mass is 0.39, and α uses ⟨√m⟩² = 0.39. Summed over the polar modes, α is 2.05, and with a mean phonon of 56 meV the length √(ħ/2mω) is 13.1 Å. The polaron is bound by 118 meV, and its mass is 0.58.", "Holes, at H: the conductivity mass is 16, and α uses ⟨√m⟩² = 23, over 3 bands. Summed over the polar modes, α is 15.65, and with a mean phonon of 56 meV the length √(ħ/2mω) is 1.7 Å. The polaron is bound by 1620 meV, and its mass is 24000. With the band's anisotropy, the coupling is taken to add to the polaron's mass as α = 17.35 would in a round band. The bands' mixing, which is left out, would make the polaron heavier. By direction and band, the masses run from about 10 to 160 or more, so one mass stands for them only roughly. The polaron's binding and mass count as no value, since so strongly coupled a carrier may well trap itself and hop, which a large polaron's model doesn't describe."]}, "run_times": {"this_property": ["r²SCAN DFPT Γ-point phonons, permittivity and Born charges with their ground state (29 atoms, 32 k-points, further k-points of its own for the field's response): 81 s on 16 vCPUs (Intel Xeon).", "r²SCAN single point with band energies, 2 runs (29 atoms, 3×3×3 k-mesh, bands at 56 k-points): 37 to 68 s each on 16 vCPUs (Intel Xeon).", "Together these used 50 vCPU-minutes."]}}